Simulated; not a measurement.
{"series": "Capture at the (0/-1) level of Mg_Ga in β-Ga₂O₃, alone and with a neighbouring defect", "what_changes": "the neighbour", "about": "These values are gathered from the members' own records, and the series may have further members that aren't given here. A pair of members is compared in the methods that have both. The methods disagree on it if two put it in opposite orders, each by more than any stated margin, and it's otherwise too close to tell if one is within that margin. Signs are counted likewise. A percentage is null where the mean size is within the margin. Agreement between methods doesn't show that they're right.", "quantities": [{"quantity": "the level above the valence band, in eV", "methods_and_checks": ["DFT, in supercells of 120 to 224 sites, with the screened hybrid HSE06, r²SCAN with 1/ε∞ of exact exchange (DD-r²SCAN), the middle-range hybrid HISS and plain r²SCAN. Each has its own band edges and its own curves, along the line between the two charges' minima. A small v is a vacancy. HSE06's levels passed their lab check, missing 55 measured ones, mostly in Si, Ge and GaN, by 0.13 eV on average (10% of the gap), while HISS's and r²SCAN's failed it. HSE06's differences within a host missed by 0.14 eV, nearly their own mean size, its only three in oxides were about 0.4 eV too shallow, and no gate oxide or silicon nitride was checked."], "members": [{"member": "Mg_Ga", "note": "It lies on site 2 of Ga's 2 kinds (6 O at a mean 2.00 Å in the crystal). Its own record has further notes.", "HSE06": 0.79, "DD-r²SCAN": 1.6, "HISS": 1.43, "r²SCAN": 0.23}, {"member": "Be_Ga–Mg_Ga", "note": "It lies on site 1 of Ga's 2 kinds (4 O at a mean 1.84 Å in the crystal) and site 2 of Ga's 2 kinds (6 O at a mean 2.00 Å in the crystal). Its own record has further notes.", "HSE06": 1.44, "DD-r²SCAN": 1.9, "HISS": 2.02, "r²SCAN": 0.23}, {"member": "C_O–Mg_Ga", "note": "It lies on site 2 of Ga's 2 kinds (6 O at a mean 2.00 Å in the crystal) and site 3 of O's 3 kinds (3 Ga at a mean 1.87 Å in the crystal). Its own record has further notes.", "HSE06": 3.34, "DD-r²SCAN": 4.18, "HISS": 4.09, "r²SCAN": 2.5}, {"member": "Mg_Ga–N_O", "note": "It lies on site 2 of Ga's 2 kinds (6 O at a mean 2.00 Å in the crystal) and site 3 of O's 3 kinds (3 Ga at a mean 1.87 Å in the crystal). Its own record has further notes.", "HSE06": 2.09, "DD-r²SCAN": 2.49, "HISS": 2.57}, {"member": "Al_Ga–Mg_Ga", "note": "It lies on site 2 of Ga's 2 kinds (6 O at a mean 2.00 Å in the crystal) and site 2 of Ga's 2 kinds (6 O at a mean 2.00 Å in the crystal).", "HSE06": 0.83, "DD-r²SCAN": 1.63, "HISS": 1.46}, {"member": "Mg_Ga–S_O", "note": "It lies on site 1 of O's 3 kinds (3 Ga at a mean 1.91 Å in the crystal) and site 2 of Ga's 2 kinds (6 O at a mean 2.00 Å in the crystal). 0 is never the stable charge. Its own record has further notes.", "HSE06": 1.69, "DD-r²SCAN": 2.36, "HISS": 2.24, "r²SCAN": 0.96}, {"member": "Fe_Ga–Mg_Ga", "note": "It lies on site 2 of Ga's 2 kinds (6 O at a mean 2.00 Å in the crystal) and site 2 of Ga's 2 kinds (6 O at a mean 2.00 Å in the crystal).", "HSE06": 1.19, "DD-r²SCAN": 1.44, "HISS": 1.33}, {"member": "Mg_Ga–Zn_Ga", "note": "It lies on site 1 of Ga's 2 kinds (4 O at a mean 1.84 Å in the crystal) and site 2 of Ga's 2 kinds (6 O at a mean 2.00 Å in the crystal). Its own record has further notes.", "HSE06": 0.99, "DD-r²SCAN": 1.74, "r²SCAN": 0.34}, {"member": "In_Ga–Mg_Ga", "note": "It lies on site 2 of Ga's 2 kinds (6 O at a mean 2.00 Å in the crystal) and site 2 of Ga's 2 kinds (6 O at a mean 2.00 Å in the crystal).", "HSE06": 0.81, "DD-r²SCAN": 1.6, "HISS": 1.43, "r²SCAN": 0.22}]}, {"quantity": "the mean of the two charges' relaxation energies, in eV", "methods_and_checks": ["DFT, in supercells of 120 to 224 sites, with the screened hybrid HSE06, r²SCAN with 1/ε∞ of exact exchange (DD-r²SCAN), the middle-range hybrid HISS and plain r²SCAN. Each has its own band edges and its own curves, along the line between the two charges' minima. A small v is a vacancy. These missed their lab check: 20 in HSE06, mostly in GaN, were too large by 0.17 eV on average (53% of their mean), as an offset and not a factor, though changes within a host were good to 28%."], "members": [{"member": "Mg_Ga", "note": "It lies on site 2 of Ga's 2 kinds (6 O at a mean 2.00 Å in the crystal). Its own record has further notes. HSE06's and r²SCAN's rest on an extended curve.", "DD-r²SCAN": 1.34, "HISS": 1.45, "r²SCAN": 0.42}, {"member": "Be_Ga–Mg_Ga", "note": "It lies on site 1 of Ga's 2 kinds (4 O at a mean 1.84 Å in the crystal) and site 2 of Ga's 2 kinds (6 O at a mean 2.00 Å in the crystal). Its own record has further notes. HSE06's, DD-r²SCAN's, HISS's and r²SCAN's rest on an extended curve.", "HSE06": 3.46, "DD-r²SCAN": 3.9, "HISS": 4.32, "r²SCAN": 2.5}, {"member": "C_O–Mg_Ga", "note": "It lies on site 2 of Ga's 2 kinds (6 O at a mean 2.00 Å in the crystal) and site 3 of O's 3 kinds (3 Ga at a mean 1.87 Å in the crystal). Its own record has further notes.", "HSE06": 1.3, "DD-r²SCAN": 1.39, "HISS": 1.4, "r²SCAN": 1.25}, {"member": "Mg_Ga–N_O", "note": "It lies on site 2 of Ga's 2 kinds (6 O at a mean 2.00 Å in the crystal) and site 3 of O's 3 kinds (3 Ga at a mean 1.87 Å in the crystal). Its own record has further notes. HSE06's, DD-r²SCAN's, HISS's and r²SCAN's rest on an extended curve.", "HSE06": 3.03, "DD-r²SCAN": 3.3, "HISS": 3.58, "r²SCAN": 2.48}, {"member": "Al_Ga–Mg_Ga", "note": "It lies on site 2 of Ga's 2 kinds (6 O at a mean 2.00 Å in the crystal) and site 2 of Ga's 2 kinds (6 O at a mean 2.00 Å in the crystal). HSE06's and r²SCAN's rest on an extended curve.", "HSE06": 1.11, "DD-r²SCAN": 1.34, "HISS": 1.45, "r²SCAN": 0.43}, {"member": "Mg_Ga–S_O", "note": "It lies on site 1 of O's 3 kinds (3 Ga at a mean 1.91 Å in the crystal) and site 2 of Ga's 2 kinds (6 O at a mean 2.00 Å in the crystal). 0 is never the stable charge. Its own record has further notes. r²SCAN's rests on an extended curve.", "HSE06": 1.12, "DD-r²SCAN": 1.15, "HISS": 1.17}, {"member": "Fe_Ga–Mg_Ga", "note": "It lies on site 2 of Ga's 2 kinds (6 O at a mean 2.00 Å in the crystal) and site 2 of Ga's 2 kinds (6 O at a mean 2.00 Å in the crystal).", "HISS": 1.14, "r²SCAN": 0.94}, {"member": "Mg_Ga–Zn_Ga", "note": "It lies on site 1 of Ga's 2 kinds (4 O at a mean 1.84 Å in the crystal) and site 2 of Ga's 2 kinds (6 O at a mean 2.00 Å in the crystal). Its own record has further notes. r²SCAN's rests on an extended curve.", "HSE06": 1.14, "DD-r²SCAN": 1.31, "HISS": 1.39, "r²SCAN": 0.68}, {"member": "In_Ga–Mg_Ga", "note": "It lies on site 2 of Ga's 2 kinds (6 O at a mean 2.00 Å in the crystal) and site 2 of Ga's 2 kinds (6 O at a mean 2.00 Å in the crystal). HSE06's and r²SCAN's rest on an extended curve.", "HSE06": 1.12, "DD-r²SCAN": 1.34, "HISS": 1.44, "r²SCAN": 0.42}]}, {"quantity": "the classical barrier to capturing an electron, in eV, where the level is in the gap and the curves give one under 2.5", "methods_and_checks": ["DFT, in supercells of 120 to 224 sites, with the screened hybrid HSE06, r²SCAN with 1/ε∞ of exact exchange (DD-r²SCAN), the middle-range hybrid HISS and plain r²SCAN. Each has its own band edges and its own curves, along the line between the two charges' minima. A small v is a vacancy. These missed their lab check: half of 16 in HSE06 were 0.12 to 2.3 eV where the measured activation energy is under 0.09, so a high one doesn't show that the real capture is slow."], "members": [{"member": "Mg_Ga", "note": "It lies on site 2 of Ga's 2 kinds (6 O at a mean 2.00 Å in the crystal). Its own record has further notes. r²SCAN's rests on an extended curve."}, {"member": "Be_Ga–Mg_Ga", "note": "It lies on site 1 of Ga's 2 kinds (4 O at a mean 1.84 Å in the crystal) and site 2 of Ga's 2 kinds (6 O at a mean 2.00 Å in the crystal). Its own record has further notes. DD-r²SCAN's and HISS's rest on an extended curve."}, {"member": "C_O–Mg_Ga", "note": "It lies on site 2 of Ga's 2 kinds (6 O at a mean 2.00 Å in the crystal) and site 3 of O's 3 kinds (3 Ga at a mean 1.87 Å in the crystal). Its own record has further notes.", "HSE06": 0.04, "DD-r²SCAN": 0.0, "HISS": 0.0}, {"member": "Mg_Ga–N_O", "note": "It lies on site 2 of Ga's 2 kinds (6 O at a mean 2.00 Å in the crystal) and site 3 of O's 3 kinds (3 Ga at a mean 1.87 Å in the crystal). Its own record has further notes. DD-r²SCAN's rests on an extended curve."}, {"member": "Al_Ga–Mg_Ga", "note": "It lies on site 2 of Ga's 2 kinds (6 O at a mean 2.00 Å in the crystal) and site 2 of Ga's 2 kinds (6 O at a mean 2.00 Å in the crystal). r²SCAN's rests on an extended curve."}, {"member": "Mg_Ga–S_O", "note": "It lies on site 1 of O's 3 kinds (3 Ga at a mean 1.91 Å in the crystal) and site 2 of Ga's 2 kinds (6 O at a mean 2.00 Å in the crystal). 0 is never the stable charge. Its own record has further notes."}, {"member": "Fe_Ga–Mg_Ga", "note": "It lies on site 2 of Ga's 2 kinds (6 O at a mean 2.00 Å in the crystal) and site 2 of Ga's 2 kinds (6 O at a mean 2.00 Å in the crystal)."}, {"member": "Mg_Ga–Zn_Ga", "note": "It lies on site 1 of Ga's 2 kinds (4 O at a mean 1.84 Å in the crystal) and site 2 of Ga's 2 kinds (6 O at a mean 2.00 Å in the crystal). Its own record has further notes. HSE06's, DD-r²SCAN's, HISS's and r²SCAN's rest on an extended curve."}, {"member": "In_Ga–Mg_Ga", "note": "It lies on site 2 of Ga's 2 kinds (6 O at a mean 2.00 Å in the crystal) and site 2 of Ga's 2 kinds (6 O at a mean 2.00 Å in the crystal). r²SCAN's rests on an extended curve."}]}, {"quantity": "the classical barrier to capturing a hole, in eV, where the level is in the gap and the curves give one under 2.5", "methods_and_checks": ["DFT, in supercells of 120 to 224 sites, with the screened hybrid HSE06, r²SCAN with 1/ε∞ of exact exchange (DD-r²SCAN), the middle-range hybrid HISS and plain r²SCAN. Each has its own band edges and its own curves, along the line between the two charges' minima. A small v is a vacancy. These missed their lab check: half of 16 in HSE06 were 0.12 to 2.3 eV where the measured activation energy is under 0.09, so a high one doesn't show that the real capture is slow."], "members": [{"member": "Mg_Ga", "note": "It lies on site 2 of Ga's 2 kinds (6 O at a mean 2.00 Å in the crystal). Its own record has further notes. HSE06's, DD-r²SCAN's, HISS's and r²SCAN's rest on an extended curve.", "HSE06": 0.02, "DD-r²SCAN": 0.02, "HISS": 0.0, "r²SCAN": 0.02}, {"member": "Be_Ga–Mg_Ga", "note": "It lies on site 1 of Ga's 2 kinds (4 O at a mean 1.84 Å in the crystal) and site 2 of Ga's 2 kinds (6 O at a mean 2.00 Å in the crystal). Its own record has further notes."}, {"member": "C_O–Mg_Ga", "note": "It lies on site 2 of Ga's 2 kinds (6 O at a mean 2.00 Å in the crystal) and site 3 of O's 3 kinds (3 Ga at a mean 1.87 Å in the crystal). Its own record has further notes. r²SCAN's rests on an extended curve."}, {"member": "Mg_Ga–N_O", "note": "It lies on site 2 of Ga's 2 kinds (6 O at a mean 2.00 Å in the crystal) and site 3 of O's 3 kinds (3 Ga at a mean 1.87 Å in the crystal). Its own record has further notes.", "HSE06": 0.0, "DD-r²SCAN": 0.04, "HISS": 0.01, "r²SCAN": 0.09}, {"member": "Al_Ga–Mg_Ga", "note": "It lies on site 2 of Ga's 2 kinds (6 O at a mean 2.00 Å in the crystal) and site 2 of Ga's 2 kinds (6 O at a mean 2.00 Å in the crystal). HSE06's, DD-r²SCAN's, HISS's and r²SCAN's rest on an extended curve.", "HSE06": 0.0, "DD-r²SCAN": 0.03, "HISS": 0.0, "r²SCAN": 0.01}, {"member": "Mg_Ga–S_O", "note": "It lies on site 1 of O's 3 kinds (3 Ga at a mean 1.91 Å in the crystal) and site 2 of Ga's 2 kinds (6 O at a mean 2.00 Å in the crystal). 0 is never the stable charge. Its own record has further notes. HSE06's, DD-r²SCAN's, HISS's and r²SCAN's rest on an extended curve.", "r²SCAN": 0.01}, {"member": "Fe_Ga–Mg_Ga", "note": "It lies on site 2 of Ga's 2 kinds (6 O at a mean 2.00 Å in the crystal) and site 2 of Ga's 2 kinds (6 O at a mean 2.00 Å in the crystal). HSE06's, DD-r²SCAN's, HISS's and r²SCAN's rest on an extended curve.", "HSE06": 0.02, "HISS": 0.04, "r²SCAN": 0.01}, {"member": "Mg_Ga–Zn_Ga", "note": "It lies on site 1 of Ga's 2 kinds (4 O at a mean 1.84 Å in the crystal) and site 2 of Ga's 2 kinds (6 O at a mean 2.00 Å in the crystal). Its own record has further notes. HSE06's, DD-r²SCAN's, HISS's and r²SCAN's rest on an extended curve.", "HSE06": 0.0, "DD-r²SCAN": 0.09, "HISS": 0.02, "r²SCAN": 0.02}, {"member": "In_Ga–Mg_Ga", "note": "It lies on site 2 of Ga's 2 kinds (6 O at a mean 2.00 Å in the crystal) and site 2 of Ga's 2 kinds (6 O at a mean 2.00 Å in the crystal). HSE06's, DD-r²SCAN's, HISS's and r²SCAN's rest on an extended curve.", "HSE06": 0.0, "DD-r²SCAN": 0.02, "HISS": 0.0, "r²SCAN": 0.02}]}]}